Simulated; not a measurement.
{"subject": "Segregation of Re to the coincidence interface of Mo(110) with O-terminated α-quartz SiO2(0001)", "series": ["Guests at the coincidence interface of Mo(110) with O-terminated α-quartz SiO2(0001), in which the guest changes", "Re at the interfaces of Mo (bcc), in which the other material or the faces that meet changes"], "method": "Plane-wave PAW r²SCAN, at a cutoff of 540 eV, with no spin–orbit coupling, zero-point energy or entropy. The periodic cell has 203 sites and one guest for every 1.19 nm² of the interface, 9.5 Å from its images. Its size is fixed, and its second interface, whose atoms are held, is 12.6 Å away across the Mo. The learned potential PET-MAD proposed forms at the interface from 48 starts. r²SCAN relaxed 11 of those forms, mostly the likeliest to be lowest. The perfect crystal, in a cell of 128 sites, was searched likewise. The starts had the guest both on sites and in holes, and an atom that it replaces goes to the perfect crystal. A guest beside a vacancy wasn't tried, and a large one may lie lower there. Nor was it tried on the sites of the SiO2 or inside that, where it may lie lower. Relaxations ran to 0.015 eV/Å, looser than the program's default, on 3 k-points with a Gaussian smearing of 0.25 eV. Each energy is a single point on 20 k-points, at a smearing of 0.15 eV, with a search for lower electronic states, extrapolated to no smearing. In those the program solves a few k-points and interpolates to the rest, which isn't its default, and the search's trials take a coarser mesh. The other cells' meshes are about as dense. The other methods are such single points on r²SCAN's lowest structures, scaled to their own volume of Mo: PBEsol (510 eV, lengths × 0.9932) and RPBE (510 eV, lengths × 1.008). Neighbours are an element's atoms up to 1.25 times as far as its nearest. A segregation energy is a form's energy less that of the guest's lowest form in the perfect crystal, so a negative one means that the interface binds it. Whether the guest would dissolve or precipitate isn't tested.", "known_errors": "In our tests on 6 cases at interfaces, twice the area moved the lowest segregation energy by 0.04 eV on average (8% of the mean size, and at most 0.11 eV), and the change in the work of separation by 0.07 eV on average (8% of the mean size, and at most 0.18 eV). Harder searches on other potentials found a form over 0.05 eV lower, in the bulk or at the interface, in none of 20 random cases, and on the faces in 4 of 20. None of those tests had a compound wire or SiO2. ", "lab_check": "Too few measurements could be compared to pass or fail our segregation energies at interfaces. Against the only one, a loosely measured enthalpy at Al's interface with Al₂O₃, r²SCAN bound the guest too weakly, by 57% of the measured size.", "clean_interface": {"method": "r²SCAN", "surface_cells_of_wire_and_partner": [17, 6], "angle_between_their_shortest_lattice_vectors_deg": 4.7, "wire_strain_percent": 0, "partner_principal_strains_percent": [-0.9, -4.3], "wire_thickness_A": 12.6, "partner_thickness_A": 11.2, "wire_atoms_in_a_full_layer": 17, "wire_atoms_added_at_the_interface": -1, "wires_outer_layers": [{"atoms": 16, "spacing_from_the_partners_first_layer_A": 1.59}], "pairs_across_the_interface": {"Mo-O": {"shortest_A": 2.06, "within_2.64_A": {"pairs_per_nm2": 23.5, "mean_A": 2.2}}, "Mo-Si": {"shortest_A": 2.78, "within_3.18_A": {"pairs_per_nm2": 8.4, "mean_A": 3.01}}}, "parted_face": "The faces keep the interface's own arrangement or number of atoms, so they aren't both perfect.", "work_of_adhesion_against_a_perfect_face_J_m2": 6.02, "work_of_parting_one_layer_within_the_wire_J_m2": 5.9, "bonds_that_the_partners_bare_face_formed_A": {"O-O": [1.44, 1.45, 1.61, 1.62]}, "partner": "Every layer of it has distorted, by 0.21 to 0.85 Å.", "found_by": "learned potentials' searches over translations and the number of the wire's atoms, with the lowest forms relaxed in r²SCAN. The orientation and termination were chosen, and the interface was kept sharp."}, "in_the_perfect_crystal": [{"form": "in place of Mo", "r²SCAN": {"site_without_the_guest": {"neighbours": "14 Mo at a mean 2.91 Å", "Voronoi_volume_A3": 15.6}, "guest_to_neighbours_A": {"Mo": [2.72, 2.72, 2.72, 2.73, 2.73, 2.73, 2.73, 2.73, 3.14, 3.14, 3.14, 3.14, 3.14, 3.14]}, "guest_Voronoi_volume_A3": 15.6, "largest_move_of_the_host_A": 0.01, "guest_Bader_charge_e": -0.83}}], "at_the_interface": [{"form": "in place of Mo, 3.0 Å from the plane", "such_places_per_nm2": 0.84, "r²SCAN": {"site_without_the_guest": {"neighbours": "13 Mo at a mean 2.89 Å", "Voronoi_volume_A3": 16.0}, "guest_to_neighbours_A": {"Mo": [2.62, 2.7, 2.7, 2.71, 2.72, 2.73, 2.74, 2.86, 3.11, 3.14, 3.15, 3.15, 3.17]}, "guest_Voronoi_volume_A3": 15.8, "largest_move_of_the_host_A": 0.02, "guest_Bader_charge_e": -0.87, "segregation_energy_eV": -0.13}}, {"form": "in place of Mo, 3.0 Å from the plane", "such_places_per_nm2": 0.84, "r²SCAN": {"site_without_the_guest": {"neighbours": "13 Mo at a mean 2.89 Å and 1 O at a mean 3.60 Å", "Voronoi_volume_A3": 16.0}, "guest_to_neighbours_A": {"Mo": [2.65, 2.69, 2.7, 2.71, 2.73, 2.74, 2.74, 2.83, 3.12, 3.13, 3.15, 3.15, 3.16], "O": [3.6]}, "guest_Voronoi_volume_A3": 15.9, "largest_move_of_the_host_A": 0.03, "guest_Bader_charge_e": -0.86, "segregation_energy_eV": -0.13}}, {"form": "in place of Mo, 3.0 Å from the plane", "such_places_per_nm2": 0.84, "r²SCAN": {"site_without_the_guest": {"neighbours": "14 Mo at a mean 2.91 Å and 1 O at a mean 3.69 Å", "Voronoi_volume_A3": 15.8}, "guest_to_neighbours_A": {"Mo": [2.68, 2.7, 2.71, 2.72, 2.73, 2.74, 2.83, 2.92, 2.95, 3.01, 3.14, 3.15, 3.15, 3.18], "O": [3.67]}, "guest_Voronoi_volume_A3": 15.7, "largest_move_of_the_host_A": 0.03, "guest_Bader_charge_e": -0.77, "segregation_energy_eV": -0.1}}, {"form": "in place of Mo, 3.0 Å from the plane", "such_places_per_nm2": 0.84, "r²SCAN": {"site_without_the_guest": {"neighbours": "14 Mo at a mean 2.89 Å", "Voronoi_volume_A3": 15.5}, "guest_to_neighbours_A": {"Mo": [2.71, 2.72, 2.72, 2.72, 2.72, 2.74, 2.74, 2.74, 3.02, 3.02, 3.13, 3.13, 3.15, 3.15]}, "guest_Voronoi_volume_A3": 15.4, "largest_move_of_the_host_A": 0.03, "guest_Bader_charge_e": -0.77, "segregation_energy_eV": -0.1}}, {"form": "in place of Mo, 3.0 Å from the plane", "such_places_per_nm2": 0.84, "r²SCAN": {"site_without_the_guest": {"neighbours": "14 Mo at a mean 2.91 Å", "Voronoi_volume_A3": 15.8}, "guest_to_neighbours_A": {"Mo": [2.68, 2.7, 2.72, 2.72, 2.74, 2.74, 2.85, 2.92, 2.93, 3.02, 3.14, 3.16, 3.16, 3.16]}, "guest_Voronoi_volume_A3": 15.7, "largest_move_of_the_host_A": 0.03, "guest_Bader_charge_e": -0.77, "segregation_energy_eV": -0.09}}, {"form": "in place of Mo, 3.0 Å from the plane", "such_places_per_nm2": 0.84, "r²SCAN": {"site_without_the_guest": {"neighbours": "13 Mo at a mean 2.87 Å", "Voronoi_volume_A3": 15.4}, "guest_to_neighbours_A": {"Mo": [2.58, 2.68, 2.7, 2.71, 2.72, 2.75, 2.77, 2.78, 3.01, 3.1, 3.1, 3.17, 3.19]}, "guest_Voronoi_volume_A3": 15.3, "largest_move_of_the_host_A": 0.02, "guest_Bader_charge_e": -0.76, "segregation_energy_eV": -0.08}}, {"form": "in place of Mo, 2.9 Å from the plane (the roomiest site)", "such_places_per_nm2": 0.84, "r²SCAN": {"site_without_the_guest": {"neighbours": "13 Mo at a mean 2.93 Å", "Voronoi_volume_A3": 17.5}, "guest_to_neighbours_A": {"Mo": [2.62, 2.7, 2.71, 2.71, 2.72, 2.77, 2.79, 3.05, 3.11, 3.15, 3.19, 3.21, 3.23]}, "guest_Voronoi_volume_A3": 17.3, "largest_move_of_the_host_A": 0.03, "guest_Bader_charge_e": -0.7, "segregation_energy_eV": -0.02}}, {"form": "in place of Mo, 0.7 Å from the plane (the tightest site)", "such_places_per_nm2": 0.84, "r²SCAN": {"site_without_the_guest": {"neighbours": "3 O at a mean 2.34 Å, 7 Mo at a mean 2.78 Å and 1 Si at a mean 2.90 Å", "Voronoi_volume_A3": 14.2}, "guest_to_neighbours_A": {"O": [2.19, 2.61], "Mo": [2.5, 2.5, 2.59, 2.62, 2.79, 2.94, 2.95, 3.09], "Si": [2.98]}, "guest_Voronoi_volume_A3": 14.1, "largest_move_of_the_host_A": 0.31, "guest_Bader_charge_e": -0.2, "segregation_energy_eV": 0.61}}], "lowest_form": {"segregation_energy_eV": {"r²SCAN": -0.13, "PBEsol": -0.14, "RPBE": -0.14}, "agreement": "The methods agree on the sign. In r²SCAN, PBEsol and RPBE the interface binds the guest. They span 0.01 eV, or 7% of the largest."}, "cohesion": {"method": "The cell is parted between its two materials by 13 Å of vacuum, with a dipole correction, and relaxed. The change in the work of separation is the guest's energy on the faces less that in its lowest form at the interface (Rice and Wang's measure), so a positive one strengthens it and a negative one embrittles it. This is ideal brittle parting, with no plasticity, and it matters only as far as the guest gathers there. r²SCAN relaxed 4 of the potential's forms on the faces. Some places that would also draw an added Mo atom out of the perfect crystal aren't counted for an added guest. The two materials stay joined at the cell's second interface.", "lab_check": "This sort missed its lab check, of the sign of a guest's effect on adhesion. With the guest in the lowest form that counted on either face, r²SCAN (in some cases r²SCAN+rVV10) had the right sign in 12 of 13 cases where it lowers a measured adhesion, and in 6 of 11 where it raises one (3 of 11 before we found values on oxides' faces unsound, and stopped counting them). With the guest kept on the wire's face those were 9 of 13 and 9 of 11. Most of the measurements are loose, and a bare face can be far more reactive than a real one.", "doubts": ["The bare oxygen-rich face is far more reactive than a real one, and the lowest way of pairing its oxygens wasn't searched for.", "Some of these results are doubtful; see the notes after them."], "with_the_guest_on_the_face_of_the_wire": {"form": "in place of Mo, 2.1 Å beneath the outermost plane of the face of Mo", "r²SCAN": {"site_without_the_guest": {"neighbours": "13 Mo at a mean 2.88 Å", "Voronoi_volume_A3": 15.7}, "guest_to_neighbours_A": {"Mo": [2.61, 2.62, 2.68, 2.69, 2.75, 2.75, 2.75, 2.76, 3.1, 3.14, 3.14, 3.14, 3.19]}, "guest_Voronoi_volume_A3": 15.6, "largest_move_of_the_host_A": 0.03, "guest_Bader_charge_e": -0.79, "change_in_work_function_eV": 0.01, "segregation_energy_eV": -0.12}, "change_in_work_of_separation_eV_per_guest": {"r²SCAN": 0.01, "PBEsol": 0.03, "RPBE": 0.03}, "at_this_coverage": {"r²SCAN": {"J_m2": 0.0, "percent_of_the_clean_work": 0.0}}, "agreement": "In r²SCAN, PBEsol and RPBE the value is within 0.05 eV of zero."}, "with_the_guest_on_the_face_of_the_other_material": "No value is given. That parting may be the easier one.", "notes_on_the_results": {"doubts": ["In r²SCAN, PBEsol and RPBE, on the faces, the cell without the guest is magnetic, and the guest can change its moments.", "The clean Mo parts more easily within itself, so this isn't where the joint would break, and its own atoms may also gain by staying on the other face.", "So its faces are metastable, and the value of a guest that disturbs them is unsure by up to about 4.3 eV."]}}, "structure": {"about": "The lowest form at the interface, relaxed in r²SCAN, in Å, from the guest outwards. The interface is normal to z.", "cell": [[-5.457, 7.718, 0.0], [-11.824, -5.145, 0.0], [0.071, -0.825, 23.797]], "atoms": "Re 0.00 0.00 0.00; Mo -0.88 -1.30 2.10; Mo 2.70 -0.03 0.03; Mo -0.94 2.53 0.11; Mo 0.90 1.26 -2.22; Mo -2.72 -0.01 0.08; Mo -0.92 -1.29 -2.23; Mo 0.89 -2.59 -0.01; Mo 1.04 1.34 2.30; Mo 1.75 2.57 -0.01; Mo -1.82 1.27 -2.22; Mo 1.80 -1.31 -2.23; Mo 1.83 -1.31 2.21; Mo -1.83 -2.59 -0.04; O 0.42 -0.30 3.58; Mo -3.47 -1.26 2.25; Mo 3.50 1.41 2.18; Mo -0.02 3.84 -2.22; Mo -0.19 3.80 2.29; Mo -0.04 -3.85 2.21; Mo 3.62 1.26 -2.25; Mo -0.01 -0.03 -4.44; Mo -3.66 2.53 0.02; Mo 3.62 -2.59 -0.04; Mo -3.64 -1.31 -2.22; Mo -0.01 -3.88 -2.22; O -1.83 -1.23 3.92; O 0.46 2.44 3.96; Si -0.54 -0.90 4.84; Mo -2.75 -3.73 2.02; Mo 2.74 3.81 2.04; Mo 2.66 -3.83 2.13; Mo 4.53 -1.44 2.02; O 3.34 -1.18 3.77; Mo -0.92 2.53 -4.44; Mo 4.54 2.52 -0.02; Mo 0.90 5.12 0.00; Mo -2.74 3.82 -2.23; Mo 2.71 3.83 -2.25; Mo 4.53 -1.31 -2.23; Mo -4.56 1.26 -2.22; Mo -2.74 -0.02 -4.45; Mo 2.72 -0.02 -4.46; Mo 0.90 -2.59 -4.46; Mo -0.92 -5.15 0.02; Mo -2.74 -3.87 -2.23; Mo -4.57 -2.59 -0.01; Mo -4.73 1.20 2.29; Mo -5.43 -0.05 -0.02; Mo 1.79 2.57 -4.45; Mo 5.46 -0.03 0.02; Mo -1.83 -2.61 -4.44; O -1.55 -3.98 3.76; O -4.16 0.04 3.91; O -1.82 3.81 3.94; O 0.34 -2.13 5.37; Si 1.32 3.53 4.82; O -2.42 1.66 5.37; O 1.68 4.63 3.65; O -4.08 2.85 3.58; O 4.72 1.01 3.87; O -0.88 -0.11 6.21; Mo 3.60 5.14 -0.03; Mo -3.64 2.56 -4.43; Mo 3.63 -2.59 -4.45; Mo -3.67 -5.15 0.03; Si 4.13 -0.20 4.80; Si -2.95 3.05 4.80; O 3.06 0.35 5.89; O -5.32 -2.17 3.58; O 2.62 2.91 5.55; Mo 6.30 1.06 2.34; Mo 6.35 1.26 -2.23; Mo -6.42 -1.30 2.03; Mo 4.54 2.54 -4.47; Mo 0.90 1.25 -6.69; Mo 0.88 5.13 -4.48; Mo -4.57 -2.59 -4.46; Mo -6.38 -1.30 -2.24; Mo -0.93 -5.18 -4.45; Mo -0.96 -1.29 -6.71; Si -4.89 -1.14 4.77; Mo -1.85 1.27 -6.66; Mo -5.47 -0.02 -4.44; Mo 5.46 -0.03 -4.48; Si -1.88 1.03 6.75; Mo 1.83 -1.32 -6.72; O -3.84 -1.86 5.76; Si -2.21 -5.08 4.74; O 0.42 4.21 5.96; Si 0.86 -2.87 6.70; Si 2.82 1.75 6.67; O 1.89 -3.97 6.12; Mo -7.18 1.11 2.13; Mo -3.63 -1.30 -6.63; Mo 3.60 1.30 -6.67; Mo 3.61 5.12 -4.47; Mo 0.00 -3.88 -6.65; Mo 7.26 -1.30 -2.24; Mo -0.05 3.86 -6.67; Mo 7.28 -1.13 2.34; Mo -7.29 1.27 -2.24; Mo -3.66 -5.17 -4.47; O 5.32 -0.96 5.60; O -2.94 -6.19 3.79; O 1.50 1.63 7.57; O -3.25 -4.43 5.77; O -1.06 2.06 7.69; Mo 2.73 3.81 -6.67; Mo -2.70 3.83 -6.69; O 1.66 -1.95 7.77; Mo -4.54 1.26 -6.69; Mo -2.76 -3.87 -6.71; Mo 4.49 -1.29 -6.77; O -0.40 -3.52 7.46; O -3.10 0.49 7.66; Si -3.81 -3.20 6.65; O -6.13 -0.66 5.67; O -6.49 1.91 5.57; Mo -0.13 -0.07 -8.78; Si 0.28 1.91 8.58; O 4.06 2.07 7.63; O -2.90 -2.88 7.93; Si 5.55 -2.11 6.71; O 4.22 -2.33 7.57; Mo 0.91 -2.67 -8.74; Si -1.44 -2.99 8.59; Mo 1.69 2.52 -8.77; Mo -0.88 2.49 -8.90; Si -6.59 0.62 6.54; O -0.94 -1.57 9.13; Mo 6.36 1.25 -6.70; Mo -6.41 -1.30 -6.71; Si 3.03 -2.08 8.62; Mo -2.82 0.00 -8.99; Mo -1.81 -2.68 -8.88; Mo 2.77 0.02 -9.08; O -5.28 -3.63 7.12; O 0.20 0.69 9.61; Si -4.30 1.00 8.63; O -5.67 0.91 7.81; Mo -3.61 2.57 -8.83; O 0.51 3.25 9.44; Mo -7.32 1.28 -6.71; O 3.29 -0.71 9.44; Mo 7.28 -1.31 -6.76; Mo 3.57 -2.49 -9.05; Si 5.50 1.83 8.30; Mo 0.87 4.96 -8.81; Mo -0.94 -5.08 -8.77; Mo -4.51 -2.48 -8.82; Mo -5.45 0.06 -8.75; Mo 5.35 0.14 -8.81; Si -0.33 -0.65 10.30; O -4.11 2.50 9.16; O 6.74 -1.72 7.72; Mo 4.70 2.58 -8.92; Si 2.75 5.71 8.32; O -0.03 -1.60 -10.36; O 2.83 4.36 9.22; O 2.99 -3.30 9.68; O -1.53 -3.98 9.86; O -8.09 0.38 7.06; O -4.44 0.05 9.92; O 5.53 0.60 9.35; Mo 3.45 5.04 -9.02; O 2.09 1.52 -10.58; O -5.91 -1.95 9.05; O -3.06 -1.86 -10.40; Si 1.84 3.65 10.29; O 2.52 -1.33 -10.71; O -3.13 1.42 -10.58; Mo -3.67 -5.32 -9.06; O -0.73 2.46 -10.85; O 0.89 -1.33 11.12; Si 4.55 -0.23 10.34; Si -3.29 3.22 10.36; O -3.20 -5.90 9.25; O 2.42 2.30 10.95; O -1.52 -0.34 11.35; O -2.35 2.12 11.04; Si -5.29 -1.25 10.35; Si 1.13 -1.61 -11.54; O 3.71 3.52 -10.52; Si -2.43 -5.15 10.46; O 5.08 -2.36 -10.53; O -5.78 1.39 -10.38; Si -1.98 1.84 -11.66; O -4.21 -2.20 11.06; Si 3.03 2.45 -11.55; O 1.21 -3.87 11.51; O -5.46 -2.64 -10.66; O 5.22 -1.54 11.00; O 4.22 0.68 11.60; O 6.55 -0.28 -10.50; Si -4.12 -2.44 -11.55; O 1.63 4.64 11.52; O -3.50 -4.61 11.55; Si 5.91 -1.37 -11.54; O -6.49 -0.92 11.38; O -6.86 1.61 11.23; Si -6.92 1.21 -11.52; O -8.29 1.15 -10.67"}, "run_times": ["relaxations with the learned potential PET-MAD, which propose the guest's sites, 3 runs (128 to 203 atoms): 66 to 325 s each on 16 vCPUs (AMD EPYC).", "r²SCAN relaxation, 4 runs (128 to 129 atoms): 162 to 935 s each on 8 vCPUs (AMD EPYC, Intel Xeon).", "r²SCAN single point, with a search for lower electronic states, in the DFT code, 4 runs (128 to 203 atoms): 38 to 198 s each on one H200.", "r²SCAN single point, with a search for lower electronic states, in the DFT code, 9 runs (128 to 203 atoms): 616 to 1,480 s each on 16 vCPUs (AMD EPYC, Intel Xeon).", "PBEsol stresses of the perfect crystal, for its lattice, in the DFT code (1 atoms): 5 s on 16 vCPUs (AMD EPYC).", "PBEsol single point, with a search for lower electronic states, in the DFT code, 4 runs (128 to 203 atoms): 28 to 94 s each on one H200.", "RPBE stresses of the perfect crystal, for its lattice, in the DFT code (1 atoms): 4 s on 16 vCPUs (AMD EPYC).", "RPBE single point, with a search for lower electronic states, in the DFT code, 6 runs (128 to 203 atoms): 17 to 124 s each on one H200.", "r²SCAN relaxation, 8 runs (203 to 204 atoms): 14 to 283 s each on one H200.", "r²SCAN relaxation, 12 runs (203 atoms): 202 to 412 s each on 16 vCPUs (AMD EPYC, Intel Xeon).", "r²SCAN single point, with a search for lower electronic states, in the DFT code (203 atoms): 56 s on one H100.", "PBEsol single point, with a search for lower electronic states, in the DFT code, 2 runs (203 atoms): 31 to 116 s each on one H100."]}